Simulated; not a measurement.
{"formula": "Cu3Cr8SnS16", "space_group": "R3m", "property": "surface energy and work function", "of": {"face": "(1 0 -1 1)", "terminations": ["2 S (out of 3 S), with S at 0.18 Å and Cu at 0.43 Å beneath it as cut", "S (out of 3 S), with Cr at 0.70 Å and 2 S at 1.30 Å beneath it as cut"]}, "method": {"name": "r²SCAN on a slab", "program": "dft", "known_error": "In our r²SCAN tests on four faces of Fe and Ni, work functions were 0.25 to 1.0 eV too low, and Fe's mean surface energy matched measurement; other magnets' are untested."}, "notes": ["The slab was started in the crystal's magnetic order, and no other was tried at the face.", "The surface stress is rough: in our test on one face of a metal, it went from 0.8 to 1.9 N/m with the mesh and the thickness.", "The moments are sizes, for each element's outermost atoms, however deep those lie. Each is within a sphere whose radius is about 0.4 of its atom's shortest bond, so a change in that bond at the face changes the value by that alone.", "The cut shares one plane's atoms unevenly between the two sides, and a face that ends in a whole plane can have very different values.", "The cut breaks 9.7 Cr–S (2.35 to 2.47 Å) and 3.6 Cu–S (2.28 to 2.31 Å) bonds per nm², for the two new faces together.", "The slab's two sides differ, so its energy and stress are their means, and any pair of numbers is in the order of the terminations.", "The slab is bare and stoichiometric. A learned potential (PET-OMat) chose its cut and starting positions, from which r²SCAN relaxed it, with its middle held. A reconstruction may have been missed, and no other thickness was tried.", "The values leave out spin–orbit coupling.", "The remaining notes are on the crystal's structure and ground state.", "Without a U, r²SCAN can turn an insulating sulfide or selenide with moments into a metal, as r²SCAN did GaV₄S₈ in our tests, though most such metals had no gap in HSE06 either.", "r²SCAN can give a metal moments that are too large, or that the real one lacks, and can choose the wrong order."], "caution": "The crystal's structure or ground state is in some doubt; see the notes after the results.", "values": {"mean_surface_energy_J_per_m2": 0.8, "work_function_eV": [5.56, 5.54], "mean_tensile_surface_stress_averaged_over_directions_N_per_m": 0.3, "outer_atoms_move_out_from_slab_middle_A": [{"S": 0.03}, {"S": -0.08}], "moment_within_spheres_of_topmost_atoms_μB": [{"Cr": 2.63}, {"Cr": 2.63}], "their_moment_within_spheres_in_the_crystal_μB": [{"Cr": 2.73}, {"Cr": 2.71}]}, "structure": {"cell": {"a": 7.069, "c": 34.46}, "sites": [["Cu", "3a", 0, 0, 0], ["Cu", "3a", 0, 0, 0.1247], ["Cu", "3a", 0, 0, 0.5008], ["Cr", "3a", 0, 0, 0.3168], ["Cr", "3a", 0, 0, 0.8108], ["Cr", "9b", 0.1618, 0.8382, 0.8926], ["Cr", "9b", 0.1627, 0.8373, 0.3982], ["Sn", "3a", 0, 0, 0.6256], ["S", "3a", 0, 0, 0.1909], ["S", "3a", 0, 0, 0.4349], ["S", "3a", 0, 0, 0.6955], ["S", "3a", 0, 0, 0.9323], ["S", "9b", 0.1481, 0.8519, 0.2682], ["S", "9b", 0.1572, 0.8428, 0.7697], ["S", "9b", 0.1772, 0.8228, 0.0233], ["S", "9b", 0.1774, 0.8226, 0.5208]], "relaxed_in": "r²SCAN", "starting_structure": "a guess, made by putting other elements into another crystal's structure, and relaxing or resizing it with learned potentials", "slab": {"atoms": 56, "thickness_A": 12.1, "surface_cell": {"a": 7.07, "b": 12.19, "gamma": 106.9}}}, "ground_state": {"method": "r²SCAN", "program": "dft", "energy_above_hull_meV_per_atom": 0, "magnetic_order": "ferromagnetic", "kind_of_order_is_decided_in_this_method": false}, "notes_on_the_results": {"notes": ["Another cut of this face gives 0.75 J/m², as the mean of its two sides.", "The remaining notes are on the crystal's structure and ground state.", "The magnetic order is undecided, since the lowest states are too close to rank with confidence."]}, "run_times": {"this_property": ["The learned potential PET-OMat, first guess at the structure, which DFT may not use (28 atoms): 8 s on 4 vCPUs (Intel Xeon).", "The learned potential PET-OMat, screening and relaxations of candidate slabs, 4 runs: from 79 s (at most 96 atoms, 1 face) to 6.5 min (at most 140 atoms, 5 faces) on 16 vCPUs (AMD EPYC), summing to 15 min.", "r²SCAN relaxation in a fixed cell, 6 runs (spin-polarised, cell with vacuum): from 44 s (28 atoms, 36 k-points, 4 steps) to 7.0 min (56 atoms, 18 k-points, 6 steps) on 16 vCPUs, summing to 28 min.", "r²SCAN single point, 11 runs (spin-polarised): from 37 s (28 atoms, 64 k-points, cell with vacuum) to 9.6 min (56 atoms, 240 k-points) on 16 vCPUs, summing to 61 min.", "Together these used 28 vCPU-hours.", "These runs were for 6 cuts of its faces together."]}}